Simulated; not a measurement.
{"formula": "Mg3Ni3PdO8", "space_group": "R-3m", "property": "relaxed structure and formation energy", "method": {"name": "r²SCAN+U (U = 2.4 eV on Ni)", "program": "dft", "known_error": "On oxides and halides with a U in our tests, it missed measured formation enthalpies by 0.03 eV per atom and volumes by 1% on average. Its competing phases and elements may have used any of our builds. Put on one zero, their energies agreed within 0.13 meV per atom in nine of ten, but about one magnetic run in fifty ended in another state."}, "notes": ["A learned potential took the relaxation's first steps, and DFT finished it. No distortion of lower symmetry was looked for, except any that an order of spins or orbitals brings, so the crystal may be unstable against one.", "The hull is built from a list of measured and predicted phases of these elements, in the same method. Most of those were relaxed by a learned potential and then loosely by DFT, which in a few left the potential's cell as it was.", "The energies of the metals with a U, and of O₂, F₂ and Cl₂, each have a shift that is fitted to measured formation enthalpies.", "A label such as O1 counts that element's sites, in the structure's order.", "Our list of phases has no other structure of this formula, so none was compared.", "Its gap is called direct or indirect in the zone of the magnetic cell, which is twice as large as the crystal's primitive cell and folds its bands.", "In our tests on oxides of divalent Mn or Ni, the gap in r²SCAN with a U was mostly too narrow, by up to 1.8 eV.", "r²SCAN+U can choose the wrong magnetic order, or give one to a crystal that really has none."], "values": {"formation_energy_eV_per_atom": -1.847, "energy_above_hull_meV_per_atom": 10, "band_gap_eV": 2.06, "gap_is_direct": false, "least_direct_gap_eV": 2.45, "density_g_per_cm3": 5.39, "volume_Å3_per_atom": 9.93, "magnetic_order": "antiferromagnetic", "kind_of_order_is_decided_in_this_method": true, "net_moment_μB_per_formula_unit": 0.0, "dimensions_of_bonding": 3, "is_polar": false, "nearest_neighbours_Å": {"Pd–O": 2.0, "Mg–O": 2.09, "Ni–O": 2.11}, "neighbours": {"Mg": "6 O (2 at 2.09 and 4 at 2.11 Å) [MgO₆ octahedron, angles 84 to 96°]", "Ni": "6 O (4 at 2.11 and 2 at 2.12 Å) [NiO₆ octahedron, angles 84 to 96°]", "Pd": "6 O at 2.00 Å [PdO₆ octahedron]", "O1": "3 Mg at 2.09 Å and 3 Ni at 2.12 Å", "O2": "1 Pd at 2.00 Å, 2 Mg at 2.11 Å and 2 Ni at 2.11 Å"}, "shortest_distances_of_other_pairs_Å": {"Mg–Ni": 2.97, "Mg–Pd": 2.97, "Mg–Mg": 2.98, "Ni–Ni": 2.98, "Ni–Pd": 2.98}, "lowest_mixture_of_other_formulas": [{"formula": "MgNi3O4", "space_group": "Pm-3m", "share_of_atoms": 0.533, "formation_energy_eV_per_atom": -1.7, "structure_is_from": "our own calculations"}, {"formula": "Mg2PdO4", "space_group": "Cmmm", "share_of_atoms": 0.467, "formation_energy_eV_per_atom": -2.037, "structure_is_by_analogy": true}], "energy_above_that_mixture_meV_per_atom": 10}, "structure": {"cell": {"a": 5.961, "c": 14.516}, "sites": [["Mg", "9d", 0.5, 0, 0.5], ["Ni", "9e", 0.5, 0, 0], ["Pd", "3a", 0, 0, 0], ["O", "6c", 0, 0, 0.2485], ["O", "18h", 0.1581, 0.8419, 0.0791]], "relaxed_in": "r²SCAN+U (U = 2.4 eV on Ni)", "before_relaxation": {"source": "a calculated one from the Alexandria database", "space_group": "R-3m", "cell": {"a": 6.022, "c": 14.659}, "sites": [["Mg", "9d", 0.5, 0, 0.5], ["Ni", "9e", 0.5, 0, 0], ["Pd", "3a", 0, 0, 0], ["O", "6c", 0, 0, 0.2487], ["O", "18h", 0.159, 0.841, 0.0794]]}}, "notes_on_the_results": {"notes": ["Through its 6 O, Mg shares edges with 4 Mg, 4 Ni and 2 Pd, and corners with 6 Ni. Through its 6 O, Ni shares edges with 4 Mg, 4 Ni and 2 Pd, and corners with 6 Mg. Through its 6 O, Pd shares edges with 6 Mg and 6 Ni.", "The formation energy is relative to hcp Mg, Ni's fitted energy, fcc Pd (ferromagnetic in r²SCAN, unlike the real metal; the moments lower that metal by about 10 meV per Pd atom) and O₂'s fitted energy.", "Occupations of the d shells' natural orbitals, out of 1 for each spin, with U = 2.4 eV on Ni: Ni, majority 1.00 × 5 and minority 1.00 × 3, 0.15, 0.14."]}, "run_times": {"relaxation_and_ground_state": ["The learned potential PET-OMat, first guess at the structure, which DFT may not use (15 atoms): 13 s on 4 vCPUs (AMD EPYC).", "r²SCAN+U single point, 5 runs: from 7 s (15 atoms, 4×4×4 k-mesh, light settings) to 19 s (30 atoms, 32 k-points, spin-polarised, light settings) on 4 vCPUs (AMD EPYC), summing to 61 s.", "r²SCAN+U single point, 7 runs (spin-polarised): from 7 s (30 atoms, 32 k-points, light settings) to 20 s (30 atoms, 200 k-points) on 16 vCPUs (AMD EPYC), summing to 99 s.", "r²SCAN+U relaxation (15 atoms, 4×4×4 k-mesh, spin-polarised, 4 steps): 12 s on 16 vCPUs (AMD EPYC).", "r²SCAN+U single point with band energies, 4 runs (30 atoms, 200 k-points, spin-polarised): from 23 s (bands at 20 k-points) to 31 s (bands at 39 k-points) on 16 vCPUs (AMD EPYC), summing to 1.7 min.", "Together these used 62 vCPU-minutes."]}}